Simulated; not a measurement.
{"formula": "LiHP2O6", "space_group": "C2/c", "property": "orbital make-up of the electronic states", "method": {"name": "r²SCAN, with Löwdin's projections of the states", "program": "our DFT code", "known_error": "In our tests on 61 crystals, our DFT code and VASP agreed within 0.05 eV on a centre and 1 point on a share nine times in ten, but another choice of orbitals often changes a share by 10 to 60% of itself, and typically moves a centre by 0.1 eV, or by 0.3 for an early metal's d and 0.7 for a metal's p."}, "notes": ["Our DFT code projects the states on free atoms' orbitals, made orthogonal by Löwdin's method, and our own script averages over energy, so counts and shares are approximate.", "A shell's centre is the mean energy of the middle 80% of its filled states, over all its element's atoms, and its marks are the means around their 10% and 90% points. Its count includes its share of the bonds, so a formally empty shell has one too.", "Energies are from the valence-band top, and states are counted down to −12 eV. A shell may have gaps between its marks, so its centre is a mean and needn't be a level. Weight in a distant band can pull a mark far out, and the centre too.", "The shares of the highest filled and the lowest empty state are means over any states that are degenerate with them. Those within 0.3 eV can differ, since a flatter band nearby can outweigh that state.", "The remaining notes are on the crystal's structure and ground state.", "The gap in r²SCAN is typically 20 to 30% too narrow, by our tests."], "caution": "Some of these results are doubtful; see the notes after them.", "values": {"filled_shells": {"H 1s": {"electrons_per_atom": 0.4, "centre_eV": -7.8, "lower_mark_eV": -10.0, "upper_mark_eV": -5.4}, "P 3p": {"electrons_per_atom": 1.2, "centre_eV": -5.65, "lower_mark_eV": -10.1, "upper_mark_eV": -1.6}, "O 2p": {"electrons_per_atom": 5.0, "centre_eV": -2.86, "lower_mark_eV": -7.6, "upper_mark_eV": -0.4}}, "shares_within_0.3_eV_of_the_valence_band_top_percent": {"O 2p": 98, "P 3p": 1, "the rest": 1}, "shares_within_0.3_eV_of_the_conduction_band_bottom_percent": {"O 2p": 5, "H 1s": 4, "the rest": 91}, "shares_of_the_highest_filled_state_percent": {"O 2p": 98, "P 3p": 1, "the rest": 1}, "shares_of_the_lowest_empty_state_percent": {"H 1s": 3, "O 2p": 3, "the rest": 93}}, "structure": {"cell": {"a": 10.274, "b": 10.514, "c": 4.658, "beta": 109.93}, "sites": [["Li", "4e", 0, 0.198, 0.25], ["H", "4e", 0, 0.6795, 0.25], ["P", "8f", 0.195, 0.4126, 0.6493], ["O", "8f", 0.0809, 0.3162, 0.617], ["O", "8f", 0.1608, 0.1284, 0.2114], ["O", "8f", 0.1601, 0.4636, 0.3079]], "relaxed_in": "r²SCAN", "starting_structure": "a calculated one from the Alexandria database"}, "ground_state": {"method": "r²SCAN", "program": "our DFT code", "energy_above_hull_meV_per_atom": 18, "magnetic_order": "none"}, "notes_on_the_results": {"notes": ["What a shell has below the lowest energy that is counted, as in the 2s bands of N, O and F, is left out, so its count can be short. That limit may run through a band here, so the marks and centres of P 3p may depend on it.", "The rest of the states lies in shells that aren't named, such as most elements' outer s, or in no orbital, as between the atoms. At the conduction-band bottom it is so large that the named shells are a poor description. Most metals' empty p shells aren't projected on, so their neighbours' counts and shares take in part of that weight."]}, "run_times": {"this_property": ["Our DFT code, r²SCAN single point with density of states (20 atoms, 96 k-points, 832-point k-mesh for the density of states): 19 s on 16 vCPUs (AMD EPYC)."]}}